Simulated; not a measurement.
{"formula": "Ni7Pt5", "space_group": "Pmmm", "property": "magnetic ground state among collinear orders", "method": {"name": "r²SCAN", "program": "dft", "known_error": "On metals of V to Ni other than oxides and halides in our tests, it told rightly whether a magnet has a net moment or is an antiferromagnet in 82 of 96, made strong magnets' net moments 14% too large on average, and gave moments to 13 of 22 that have no magnetic order. Its competing phases and elements may have used any of our builds. Put on one zero, their energies agreed within 0.13 meV per atom in nine of ten, but about one magnetic run in fifty ended in another state."}, "notes": ["The moments are spins alone, and a site's is that within a sphere whose radius is about 0.4 of its atom's shortest bond.", "A label such as Ni1 counts that element's sites, in the structure's order.", "The values with spin–orbit coupling rest on a further run, with no atom moved and the spins started along c. All the others leave it out.", "Moments that are too large can reverse the polarisation's sign, as they do in iron.", "Another structure of this formula, one from Alexandria in space group P2, lies 12 meV per atom below the crystal.", "In our tests r²SCAN made most magnetic metals' net moments too large, a few by over half. A weak moment can be several times too large, and even a large one may not be real."], "caution": "Some of these results are doubtful; see the notes after them.", "values": {"magnetic_order": "ferromagnetic", "kind_of_order_is_decided_in_this_method": true, "net_moment_μB_per_formula_unit": 8.03, "magnetisation_T": 0.61, "site_moments_μB": {"Ni1": 1.02, "Ni2": 0.97, "Ni3": 0.95, "Pt1": 0.36, "Pt2": 0.37, "Pt3": 0.36}, "spin_polarisation_at_fermi_level_percent": -73, "with_spin_orbit": {"sizes_of_spin_moments_μB": {"Ni": 0.95, "Pt": 0.35}, "net_spin_moment_μB_per_formula_unit": 7.89}, "without_it_on_the_same_k_points": {"sizes_of_spin_moments_μB": {"Ni": 0.98, "Pt": 0.36}, "net_spin_moment_μB_per_formula_unit": 8.1}, "list_of_orders": [{"order": "parallel spins", "energy_meV_per_magnetic_atom": 0}, {"order": "spins opposed in none of the Ni3–Ni3 pairs at 2.52 Å, none of the Ni1–Ni3 pairs at 2.60 Å, all of the Ni2–Ni3 pairs at 2.62 Å and none of the Ni2–Ni2 pairs at 2.75 Å (0.1 μB on Pt)", "energy_meV_per_magnetic_atom": 66}, {"order": "spins opposed in all of the Ni3–Ni3 pairs at 2.52 Å, half of the Ni1–Ni3 pairs at 2.60 Å, none of the Ni2–Ni3 pairs at 2.62 Å and all of the Ni2–Ni2 pairs at 2.75 Å (0.1 μB on Pt)", "energy_meV_per_magnetic_atom": 72}]}, "structure": {"cell": {"a": 3.692, "b": 5.27, "c": 7.887}, "sites": [["Ni", "1a", 0, 0, 0], ["Ni", "2r", 0, 0.5, 0.3254], ["Ni", "4v", 0.5, 0.2505, 0.1597], ["Pt", "1e", 0, 0.5, 0], ["Pt", "2p", 0.5, 0.2564, 0.5], ["Pt", "2q", 0, 0, 0.3138]], "relaxed_in": "r²SCAN", "starting_structure": "a calculated one from the Alexandria database"}, "ground_state": {"method": "r²SCAN", "program": "dft", "energy_above_hull_meV_per_atom": 36}, "notes_on_the_results": {"notes": ["By their coarse meshes of k-points, the list's energies can be several meV off.", "The polarisation is averaged over about 0.1 eV, and is negative since it favours the minority spin.", "This is the lowest state found from 37 collinear starts. The list's distances and energies, per Ni, are from rougher runs with fewer k-points, on the structure relaxed from parallel spins. The list leaves out further states, from +73 up."]}}